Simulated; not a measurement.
{"formula": "Li3Mg2BrO6", "space_group": "C2/m", "property": "electric field gradients and quadrupole couplings", "method": {"name": "r²SCAN", "program": "dft", "known_error": "In our tests on 74 crystals, 83 quadrupole couplings of various elements lay typically 10% from the measured ones, and within 25% four times in five, though small ones can be far off."}, "notes": ["The gradients are for atoms at rest. Vzz is the tensor's principal value of largest size. A coupling is the size of eQVzz/h, for the isotope's tabulated quadrupole moment Q (Stone, IAEA, INDC(NDS)-0833, 2021). A site's number counts its element's sites in the structure's order.", "The remaining notes are on the crystal's structure and ground state.", "The gap in r²SCAN is typically 20 to 30% too narrow, by our tests."], "structure": {"cell": {"a": 5.163, "b": 8.957, "c": 5.144, "beta": 109.43}, "sites": [["Li", "2a", 0, 0, 0], ["Li", "4g", 0, 0.342, 0], ["Mg", "4h", 0, 0.1672, 0.5], ["Br", "2d", 0, 0.5, 0.5], ["O", "4i", 0.2541, 0, 0.7305], ["O", "8j", 0.2379, 0.3392, 0.7333]], "relaxed_in": "r²SCAN", "starting_structure": "a calculated one from the Open Quantum Materials Database"}, "values": {"sites": {"Li1": {"Vzz_1e21_V_per_m2": 0.128, "asymmetry": 0.16, "isotope": "7Li", "quadrupole_coupling_size_MHz": 0.124, "highest_NQR_line_MHz": 0.062}, "Li2": {"Vzz_1e21_V_per_m2": -0.07, "asymmetry": 0.33, "isotope": "7Li", "quadrupole_coupling_size_MHz": 0.067, "highest_NQR_line_MHz": 0.034}, "Mg": {"Vzz_1e21_V_per_m2": 0.43, "asymmetry": 0.19, "isotope": "25Mg", "quadrupole_coupling_size_MHz": 2.05, "highest_NQR_line_MHz": 0.609}, "Br": {"Vzz_1e21_V_per_m2": -1.77, "asymmetry": 0.55, "Vzz_axis": "at 68° to its shortest bond (to O)", "isotope": "79Br", "quadrupole_coupling_size_MHz": 13.2, "highest_NQR_line_MHz": 6.93}, "O1": {"Vzz_1e21_V_per_m2": 11.8, "asymmetry": 0.07, "isotope": "17O", "quadrupole_coupling_size_MHz": 7.33, "highest_NQR_line_MHz": 2.2}, "O2": {"Vzz_1e21_V_per_m2": 11.9, "asymmetry": 0.04, "isotope": "17O", "quadrupole_coupling_size_MHz": 7.37, "highest_NQR_line_MHz": 2.21}}}, "ground_state": {"method": "r²SCAN", "program": "dft", "energy_above_hull_meV_per_atom": 109, "magnetic_order": "none"}, "notes_on_the_results": {"notes": ["By Löwdin's projections, Br's p orbital along the axis of Vzz holds 1.10 electrons, and the two across it 1.09 each on average. These counts move charge from anions to cations, so they compare only between sites with like neighbours, and to about 0.03 electron. In our tests an imbalance of under 0.2 electron followed the gradient poorly."]}, "run_times": {"this_property": ["r²SCAN single point with electric field gradients (12 atoms, 7×7×7 k-mesh): 17 s on 4 vCPUs (Intel Xeon).", "r²SCAN single point (12 atoms, 7×7×7 k-mesh): 22 s on 4 vCPUs (Intel Xeon).", "Together these used 2.6 vCPU-minutes."]}}